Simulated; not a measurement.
{"formula": "RbMgBO3", "space_group": "P2_13", "property": "Raman spectrum", "method": {"name": "harmonic modes at Γ, from force constants, Born charges and Raman tensors by perturbation theory in r²SCAN, with Placzek's formula for a powder's areas at 532 nm and 300 K, off resonance", "program": "The DFT code, with our own scripts for the modes, their symmetries and their areas", "known_error": "In our tests on 40 insulators, half of 110 measured Raman lines were met within 1.4%, and nine in ten within 7%; the line of largest area was the one that is measured strongest in 8 of 10 crystals (whose spectra we took from memory), and no efficiency was set against a measured one."}, "notes": ["Strongest means of largest area. Widths aren't calculated, and a narrow line may stand taller.", "Only a few kinds of bond are examined in naming a mode's motion, so it may also stretch others.", "Stability away from Γ wasn't calculated.", "The remaining notes are on the crystal's structure and ground state.", "The gap in r²SCAN is typically 20 to 30% too narrow, by our tests."], "structure": {"cell": {"a": 6.936}, "sites": [["Rb", "4a", 0.1079, 0.1079, 0.1079], ["Mg", "4a", 0.39, 0.39, 0.39], ["B", "4a", 0.8531, 0.8531, 0.8531], ["O", "12b", 0.0002, 0.347, 0.7797]], "relaxed_in": "r²SCAN", "starting_structure": "a calculated one from the Materials Project"}, "values": {"lines_allowed_by_symmetry": 29, "strongest_line_cm-1": 932, "strongest_line_percent_of_area": 42, "strongest_line_efficiency_1e-9_per_cm_per_sr": 23, "total_efficiency_1e-9_per_cm_per_sr": 54, "lines": [{"frequency_cm-1": 83, "symmetry": "E", "area_percent_of_strongest": 4, "kinetic_energy_and_motion": "Rb 96%"}, {"frequency_cm-1": 89, "symmetry": "T", "area_percent_of_strongest": 21, "kinetic_energy_and_motion": "Rb 96%"}, {"frequency_cm-1": 98, "symmetry": "T", "area_percent_of_strongest": "<1", "kinetic_energy_and_motion": "Rb 90%"}, {"frequency_cm-1": 104, "symmetry": "A", "area_percent_of_strongest": "<1", "kinetic_energy_and_motion": "Rb 93%"}, {"frequency_cm-1": 134, "symmetry": "T", "area_percent_of_strongest": "<1", "kinetic_energy_and_motion": "Rb 56%, O 27%"}, {"frequency_cm-1": 141, "symmetry": "A", "area_percent_of_strongest": 5, "kinetic_energy_and_motion": "O 69%; shifts BO₃ groups"}, {"frequency_cm-1": 142, "symmetry": "E", "area_percent_of_strongest": 44, "kinetic_energy_and_motion": "O 66%, Mg 21%"}, {"frequency_cm-1": 192, "symmetry": "T", "area_percent_of_strongest": "<1", "kinetic_energy_and_motion": "O 89%; turns BO₃ groups"}, {"frequency_cm-1": 206, "symmetry": "T", "area_percent_of_strongest": 7, "kinetic_energy_and_motion": "O 90%; turns BO₃ groups"}, {"frequency_cm-1": 230, "symmetry": "T", "area_percent_of_strongest": "<1", "kinetic_energy_and_motion": "O 65%, Mg 21%"}, {"frequency_cm-1": 231, "symmetry": "A", "area_percent_of_strongest": "<1", "kinetic_energy_and_motion": "Mg 80%, O 16%"}, {"frequency_cm-1": 240, "symmetry": "T", "area_percent_of_strongest": 2, "kinetic_energy_and_motion": "O 77%, Mg 21%; turns BO₃ groups"}, {"frequency_cm-1": 241, "symmetry": "E", "area_percent_of_strongest": 6, "kinetic_energy_and_motion": "O 88%; turns BO₃ groups"}, {"frequency_cm-1": 270, "symmetry": "T", "area_percent_of_strongest": 13, "kinetic_energy_and_motion": "O 71%, B 17%; shifts BO₃ groups"}, {"frequency_cm-1": 289, "symmetry": "T", "area_percent_of_strongest": "<1", "kinetic_energy_and_motion": "Mg 52%, O 42%; stretches Mg–O"}, {"frequency_cm-1": 330, "symmetry": "A", "area_percent_of_strongest": "<1", "kinetic_energy_and_motion": "O 91%; turns BO₃ groups"}, {"frequency_cm-1": 355, "symmetry": "T", "area_percent_of_strongest": "<1", "kinetic_energy_and_motion": "Mg 70%, O 26%; stretches Mg–O"}, {"frequency_cm-1": 356, "symmetry": "E", "area_percent_of_strongest": "<1", "kinetic_energy_and_motion": "Mg 72%, O 26%; stretches Mg–O"}, {"frequency_cm-1": 396, "symmetry": "T", "area_percent_of_strongest": 2, "kinetic_energy_and_motion": "Mg 79%, O 17%; stretches Mg–O"}, {"frequency_cm-1": 617, "symmetry": "E", "area_percent_of_strongest": 3, "kinetic_energy_and_motion": "O 93%; bends BO₃ groups"}, {"frequency_cm-1": 629, "symmetry": "T", "area_percent_of_strongest": "<1", "kinetic_energy_and_motion": "O 92%; bends BO₃ groups"}, {"frequency_cm-1": 651, "symmetry": "T", "area_percent_of_strongest": "<1", "kinetic_energy_and_motion": "O 96%; bends BO₃ groups"}, {"frequency_cm-1": 738, "symmetry": "A", "area_percent_of_strongest": "<1", "kinetic_energy_and_motion": "B 80%, O 20%; bends BO₃ groups"}, {"frequency_cm-1": 746, "symmetry": "T", "area_percent_of_strongest": 1, "kinetic_energy_and_motion": "B 78%, O 21%; bends BO₃ groups"}, {"frequency_cm-1": 930, "symmetry": "T", "area_percent_of_strongest": 3, "kinetic_energy_and_motion": "O 100%; stretches B–O symmetrically"}, {"frequency_cm-1": 932, "symmetry": "A", "area_percent_of_strongest": 100, "kinetic_energy_and_motion": "O 100%; stretches B–O symmetrically"}, {"frequency_cm-1": 1313, "symmetry": "E", "area_percent_of_strongest": 3, "kinetic_energy_and_motion": "B 75%, O 24%; stretches B–O antisymmetrically"}, {"frequency_cm-1": 1320, "symmetry": "T", "area_percent_of_strongest": 14, "kinetic_energy_and_motion": "B 74%, O 25%; stretches B–O antisymmetrically"}, {"frequency_cm-1": 1336, "symmetry": "T", "area_percent_of_strongest": 2, "kinetic_energy_and_motion": "B 73%, O 26%; stretches B–O antisymmetrically"}], "optical_modes_by_where_symmetry_allows_them": {"Raman": "6A + 6E", "Raman and infrared": "17T"}, "mean_electronic_permittivity": 2.47}, "ground_state": {"method": "r²SCAN", "program": "dft", "energy_above_hull_meV_per_atom": 0, "magnetic_order": "none"}, "notes_on_the_results": {"notes": ["In the vibration at 932 cm⁻¹, with the largest move of an atom taken as 0.1 Å, the first-order changes of length include +0.10 Å for B–O (1.37 Å long) and −0.09 to +0.04 Å for Rb–O (2.85 to 3.33 Å long, and changing most at 2.85).", "Polar modes are given at their transverse frequencies, with only the Raman area that is scattered within about 15 cm⁻¹ of those. Their longitudinal and oblique waves scatter at other frequencies, up to 1391 cm⁻¹, and are left out of the lines, the total and the shares."]}, "run_times": {"this_property": ["r²SCAN DFPT Γ-point phonons, permittivity and Born charges with their ground state (24 atoms, 32 k-points, further k-points of its own for the field's response): 34 s on 16 vCPUs (AMD EPYC).", "r²SCAN DFPT Raman tensors and χ⁽²⁾ with their ground state (24 atoms, 3×3×3 k-mesh, further k-points of its own for the field's response): 34 s on 16 vCPUs (AMD EPYC).", "Together these used 18 vCPU-minutes."]}}